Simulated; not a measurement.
{"material": "Al0.75Sc0.25N with Gd on 16.7% of the cation sites, stress-free", "wanted": "its permittivity, stiffness and piezoelectric constants", "series": ["Wurtzites with 8 Gd on cation sites, in a cell of 48 formula units, stress-free: the host changes", "Al0.75Sc0.25N with 8 X on cation sites, in a cell of 48 formula units, stress-free: the element X changes", "Al0.75Sc0.25N with n Gd on cation sites, in a cell of 48 formula units, stress-free: the number n changes"], "method": "Plane-wave PAW DFT in our DFT code, at 0 K, in a neutral periodic cell of 48 formula units, Al28Sc12Gd8N48, with a smooth cutoff centred at 570 eV (510 in HSE06). Structures were searched with the learned potential PET-MAD, and relaxed on the forces of r²SCAN+rVV10. The cations are in one fixed quasi-random arrangement. The cell's a and c are relaxed, and it keeps its hexagonal shape. The 4f shell of Gd is held in the core. Values in r²SCAN, PBEsol, LDA and HSE06 are each relaxed again in that functional, on its own lattice. Gaps are between the last filled and the first empty level on four k-points that include Γ, after a search for lower electronic states. Optical permittivities and Born charges are by perturbation theory, on k-points that our DFT code refines. The ions' harmonic response, the stiffness and the Berry phases are by finite differences on the k-point (¼, ¼, ¼), and in HSE06 on those four points.", "definitions": "Permittivities are relative and at fixed strain, stiffnesses are at fixed field, and piezoelectric constants are the proper ones. All are those of one domain, with no part from moving walls, hopping defects or a change of phase. Axis 3 is c, from a cation to the anion that it bonds along c, and the tensors are averaged about it. d33f = e33/C33 and e31f = e31 − e33·C13/C33 are a clamped film's, kt² = e33²/(e33² + ε₀·ε33·C33), and the sound speed is the longitudinal one at open circuit. The effective polar frequency is that at which one vibration with all the Born charges' strength would give the ions' part of the permittivity. The shifts are means along axis 3, for a field or a strain along it, and linearity is tested only there. Coordinations are Hoppe's effective ones.", "known_errors": ["Mean errors of r²SCAN+rVV10 against measurements at room temperature, with marks that were set beforehand: undoped wurtzites' stiffness, 5% on 15 values (mark 10%); undoped wurtzites' piezoelectric constants, 17% on 6 values (mark 20%); undoped wurtzites' static permittivity, 8% on 5 values (mark 15%); AlScN's stiffness, 5% on 14 values (mark 10%) and 8% on 6 changes with doping (mark 50%); AlScN's piezoelectric constants e, 10% on 11 values (mark 20%) and 22% on 2 changes with doping (mark 50%); AlScN's piezoelectric constants d, 13% on 7 values (mark 30%); d33 in wurtzite alloys other than AlScN, 57% on 4 values (mark 30%), which misses; their gain in d33, 37% on 6 changes with doping (mark 50%); AlN alloys' coupling, 36% on 7 values (mark 30%) and 65% on 2 changes with doping (mark 50%), which misses; AlN alloys' sound speed, 6% on 5 values (mark 7%) and 20% on 3 changes with doping (mark 50%); AlN alloys' static permittivity, 19% on 8 values (mark 20%); wurtzites' optical permittivity, 12% on 11 values (mark 10%) and 37% on 5 changes with doping (mark 50%), which misses.", "For AlN and its alloys alone, the sizes were off by these amounts: static permittivity −35 to +15% (9 values); constants e −13 to +24% (14 values); constants d −22 to +28% (9 values); coupling −4 to +94% (7 values); stiffness −16 to +14% (19 values); optical permittivity −6 to −3% (3 values).", "Most alloys' measured values are films' or resonators', and laboratories differ by up to about half, so that error may not all be the method's. Strained films, GaN's piezoelectric constants and hosts other than AlN, GaN and ZnO weren't checked against measurements.", "Against denser k-meshes, in three alloys, the semilocal permittivities, stiffnesses and e33 moved by 0.2% at most, and the shears' e by under 2%.", "In 8 polar cells VASP, along our DFT code's patterns of shifts, differed on average by 12.6% in the ions' part of ε33, 1.2% in e33 and 0.3% in C33.", "In 12 nitride alloys, the standard deviation between two or three quasi-random arrangements was 0 to 8% in e33, 1 to 12% in d33f and 0 to 5% in ε33."], "phases": {"wurtzite": {"static_permittivity_33": {"r²SCAN+rVV10": 14.29, "r²SCAN": 14.34, "PBEsol": 15.28, "LDA": 15.04, "HSE06": 14.14}, "static_permittivity_11": {"r²SCAN+rVV10": 10.56, "r²SCAN": 10.6, "PBEsol": 11.11, "LDA": 10.94, "HSE06": 10.3}, "optical_permittivity_33": {"r²SCAN+rVV10": 5.53, "r²SCAN": 5.51, "PBEsol": 6.08, "LDA": 6.04, "HSE06": 5.23}, "optical_permittivity_11": {"r²SCAN+rVV10": 5.37, "r²SCAN": 5.34, "PBEsol": 5.85, "LDA": 5.83, "HSE06": 5.06}, "e33_C_per_m2": {"r²SCAN+rVV10": 2.34, "r²SCAN": 2.26, "PBEsol": 2.52, "LDA": 2.64, "HSE06": 2.35}, "e31_C_per_m2": {"r²SCAN+rVV10": -0.72, "r²SCAN": -0.69, "PBEsol": -0.74, "LDA": -0.77, "HSE06": -0.7}, "e15_C_per_m2": {"r²SCAN+rVV10": -0.34, "r²SCAN": -0.31, "PBEsol": -0.33, "LDA": -0.35, "HSE06": -0.31}, "d33_pm_per_V": {"r²SCAN+rVV10": 22.7, "r²SCAN": 21.2, "PBEsol": 29.6, "LDA": 30.9, "HSE06": 22.9}, "d31_pm_per_V": {"r²SCAN+rVV10": -9.0, "r²SCAN": -8.4, "PBEsol": -11.5, "LDA": -12.1, "HSE06": -9.0}, "d15_pm_per_V": {"r²SCAN+rVV10": -4.0, "r²SCAN": -3.7, "PBEsol": -4.1, "LDA": -4.2, "HSE06": -3.6}, "d33f_pm_per_V": {"r²SCAN+rVV10": 11.52, "r²SCAN": 11.07, "PBEsol": 13.83, "LDA": 14.02, "HSE06": 11.67}, "e31f_C_per_m2": {"r²SCAN+rVV10": -2.17, "r²SCAN": -2.05, "PBEsol": -2.46, "LDA": -2.63, "HSE06": -2.16}, "thickness_coupling_kt2_percent": {"r²SCAN+rVV10": 17.6, "r²SCAN": 16.4, "PBEsol": 20.5, "LDA": 21.8, "HSE06": 17.9}, "C33_GPa": {"r²SCAN+rVV10": 203, "r²SCAN": 204, "PBEsol": 182, "LDA": 188, "HSE06": 201}, "C11_GPa": {"r²SCAN+rVV10": 257, "r²SCAN": 256, "PBEsol": 246, "LDA": 257, "HSE06": 259}, "C12_GPa": {"r²SCAN+rVV10": 140, "r²SCAN": 136, "PBEsol": 137, "LDA": 147, "HSE06": 137}, "C13_GPa": {"r²SCAN+rVV10": 126, "r²SCAN": 123, "PBEsol": 124, "LDA": 132, "HSE06": 125}, "C44_GPa": {"r²SCAN+rVV10": 84, "r²SCAN": 84, "PBEsol": 80, "LDA": 84, "HSE06": 87}, "sound_speed_along_c_km_per_s": {"r²SCAN+rVV10": 7.41, "r²SCAN": 7.39, "PBEsol": 7.13, "LDA": 7.22, "HSE06": 7.39}, "gap_eV": {"r²SCAN+rVV10": 3.23, "r²SCAN": 3.27, "PBEsol": 2.79, "LDA": 2.77, "HSE06": 4.05}, "lattice_constants_A": {"r²SCAN+rVV10": [3.352, 5.103], "r²SCAN": [3.356, 5.121], "PBEsol": [3.358, 5.075], "LDA": [3.333, 5.021], "HSE06": [3.356, 5.103]}, "what_explains_them_in_r²SCAN+rVV10": {"c_over_a": 1.522, "mean_u": 0.3972, "least_and_most_buckling_of_a_column_A": [0.26, 0.69], "volume_per_cation_site_A3": 24.83, "density_g_per_cm3": 4.494, "by_element": {"Al": {"coordination": 3.9, "bond_A": 1.918, "bader_charge_e": 2.48, "born_charge_11_33_e": [2.66, 2.74], "shift_against_N_pm_per_MV_per_cm": 0.3, "shift_against_N_pm_per_percent_of_strain": 0.99}, "Gd": {"coordination": 4.1, "bond_A": 2.245, "bader_charge_e": 1.86, "born_charge_11_33_e": [3.22, 3.39], "shift_against_N_pm_per_MV_per_cm": 0.45, "shift_against_N_pm_per_percent_of_strain": 2.11}, "Sc": {"coordination": 4.0, "bond_A": 2.098, "bader_charge_e": 1.88, "born_charge_11_33_e": [3.04, 3.32], "shift_against_N_pm_per_MV_per_cm": 0.53, "shift_against_N_pm_per_percent_of_strain": 2.15}, "N": {"coordination": 3.5, "bond_A": 1.972, "bader_charge_e": -2.23, "born_charge_11_33_e": [-2.85, -2.99]}}, "largest_shear_stress_that_the_held_shape_leaves_GPa": 0.6, "effective_polar_frequency_11_33_per_cm": [553, 447], "ions'_part_of_the_permittivity_33": {"linear": 8.76, "between fields of ±1 MV/cm": 8.73}, "with_the_ions_clamped": {"e33_C_per_m2": -0.55, "C33_GPa": 341}, "ions'_part_of_e33_C_per_m2": {"linear": 2.89, "between strains of ±0.5%": 2.9}}}}, "changes": {"from": "AlN with Sc on 25% of the cation sites, stress-free", "the wurtzite phase's static permittivity along c": {"r²SCAN+rVV10": 2.32, "r²SCAN": 2.36, "PBEsol": 2.48, "LDA": 2.46, "HSE06": 2.28, "methods_agree_on_the_sign": "yes"}, "the wurtzite phase's e33, in C/m²": {"r²SCAN+rVV10": 0.09, "r²SCAN": 0.09, "PBEsol": 0.16, "LDA": 0.15, "HSE06": 0.08, "methods_agree_on_the_sign": "yes"}, "the wurtzite phase's d33 with its plane clamped, in pm/V": {"r²SCAN+rVV10": 2.46, "r²SCAN": 2.41, "PBEsol": 3.28, "LDA": 3.18, "HSE06": 2.47, "methods_agree_on_the_sign": "yes"}, "the wurtzite phase's thickness coupling kt², in %": {"r²SCAN+rVV10": 1.5, "r²SCAN": 1.4, "PBEsol": 2.5, "LDA": 2.3, "HSE06": 1.3, "methods_agree_on_the_sign": "yes"}, "the wurtzite phase's C33, in GPa": {"r²SCAN+rVV10": -45, "r²SCAN": -47, "PBEsol": -42, "LDA": -42, "HSE06": -45, "methods_agree_on_the_sign": "yes"}}, "r²SCAN+rVV10_structure_of_the_wurtzite_phase": {"cell_A": [[10.056, 0.0, 0.0], [0.0, 11.612, 0.0], [0.0, 0.0, 10.205]], "fractional_positions": {"Al": "0.0022 0.0029 0.0046; 0.1622 0.2458 0.0160; 0.9937 0.1569 0.2485; 0.1679 0.4115 0.2436; 0.9949 0.0017 0.5011; 0.9968 0.1520 0.7550; 0.0026 0.4885 0.0134; 0.1607 0.9259 0.2568; 0.0083 0.5103 0.5029; 0.1615 0.7576 0.5117; 0.9980 0.6760 0.7595; 0.1586 0.9219 0.7489; 0.3440 0.1657 0.2564; 0.5020 0.4055 0.2639; 0.5147 0.2488 0.4973; 0.3341 0.4955 0.0199; 0.4954 0.7556 0.0093; 0.5023 0.9234 0.2514; 0.4908 0.7530 0.4980; 0.4907 0.9181 0.7596; 0.8450 0.2413 0.0048; 0.6682 0.1685 0.2455; 0.8338 0.2410 0.4979; 0.6744 0.1582 0.7599; 0.8327 0.7599 0.0116; 0.8330 0.9317 0.2464; 0.6628 0.4943 0.4999; 0.8457 0.9203 0.7668", "Gd": "0.1640 0.2471 0.4799; 0.1720 0.4191 0.7622; 0.0080 0.6702 0.2350; 0.6667 0.0137 0.5087; 0.8454 0.4012 0.7307; 0.6675 0.4932 0.9961; 0.8322 0.7531 0.4925; 0.6639 0.6794 0.7528", "Sc": "0.1658 0.7561 0.9803; 0.3213 0.9984 0.0086; 0.4950 0.2489 0.9973; 0.3341 0.9889 0.4860; 0.3297 0.1583 0.7449; 0.4963 0.4073 0.7286; 0.3323 0.6805 0.2420; 0.3351 0.5110 0.4749; 0.3342 0.6731 0.7422; 0.6680 0.9974 0.9854; 0.8358 0.4008 0.2594; 0.6554 0.6704 0.2416", "N": "0.0032 0.0021 0.1907; 0.1678 0.2414 0.2111; 0.9773 0.1540 0.4320; 0.1556 0.4327 0.4328; 0.9984 0.9980 0.6921; 0.1478 0.2347 0.7002; 0.0023 0.1625 0.9479; 0.1704 0.4136 0.9854; 0.0060 0.4810 0.1955; 0.1794 0.7807 0.1784; 0.0216 0.6647 0.4527; 0.1461 0.9143 0.4446; 0.0073 0.5286 0.6879; 0.1545 0.7611 0.7092; 0.9844 0.6562 0.9593; 0.1509 0.9284 0.9331; 0.3313 0.0046 0.2197; 0.5008 0.2487 0.2014; 0.3649 0.1633 0.4435; 0.5096 0.4064 0.4527; 0.3283 0.9873 0.6982; 0.5191 0.2284 0.6870; 0.3170 0.1693 0.9519; 0.4716 0.4149 0.9348; 0.3398 0.4891 0.2124; 0.4956 0.7705 0.1912; 0.3235 0.6916 0.4520; 0.5037 0.9022 0.4329; 0.3417 0.5089 0.6746; 0.4889 0.7737 0.6816; 0.3458 0.6563 0.9604; 0.4862 0.9067 0.9438; 0.6623 0.0073 0.2015; 0.8362 0.2302 0.1886; 0.6734 0.1938 0.4267; 0.8418 0.4157 0.4715; 0.6673 0.9916 0.7407; 0.8334 0.2088 0.6807; 0.6814 0.1769 0.9427; 0.8606 0.3983 0.9565; 0.6580 0.4870 0.2142; 0.8224 0.7726 0.2013; 0.6365 0.6526 0.4530; 0.8460 0.9327 0.4294; 0.6625 0.4956 0.6911; 0.8540 0.7682 0.7122; 0.6656 0.6887 0.9785; 0.8516 0.9153 0.9532"}}, "run_times": ["one phase's search with PET-MAD, and its r²SCAN+rVV10 relaxations in our DFT code, 2 runs (96 atoms): 172 to 249 s each on 8 vCPUs (AMD EPYC).", "r²SCAN+rVV10 relaxations and responses to fields and strains, for 1 phase, in our DFT code (96 atoms): 730 s on 16 vCPUs (AMD EPYC).", "the phases relaxed again in r²SCAN, in our DFT code, with steps from PET-MAD (96 atoms): 41 s on 8 vCPUs (AMD EPYC).", "r²SCAN relaxations and responses to fields and strains, for 1 phase, in our DFT code (96 atoms): 585 s on 16 vCPUs (AMD EPYC).", "the phases relaxed again in PBEsol, in our DFT code, with steps from PET-MAD (96 atoms): 74 s on 8 vCPUs (AMD EPYC).", "PBEsol relaxations and responses to fields and strains, for 1 phase, in our DFT code (96 atoms): 554 s on 16 vCPUs (AMD EPYC).", "the phases relaxed again in LDA, in our DFT code, with steps from PET-MAD (96 atoms): 51 s on 8 vCPUs (AMD EPYC).", "LDA relaxations and responses to fields and strains, for 1 phase, in our DFT code (96 atoms): 352 s on 16 vCPUs (AMD EPYC).", "HSE06 relaxations and responses to fields and strains, for 1 phase, in our DFT code (96 atoms): 167 s on one H200."]}